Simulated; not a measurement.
{"formula": "Ba2AgAu3As4", "space_group": "P-4m2", "property": "relaxed structure and formation energy", "method": {"name": "r²SCAN", "program": "dft", "known_error": "On compounds other than oxides and halides in our tests, it missed measured formation enthalpies by 0.06 eV per atom and volumes by 1.6% on average. Its competing phases and elements may have used any of our builds. Put on one zero, their energies agreed within 0.13 meV per atom in nine of ten, but about one magnetic run in fifty ended in another state."}, "notes": ["A learned potential took the relaxation's first steps, and DFT finished it. No distortion of lower symmetry was looked for, except any that an order of spins or orbitals brings, so the crystal may be unstable against one.", "The values with spin–orbit coupling rest on a further run, with no atom moved. All the others leave it out.", "The hull is built from a list of measured and predicted phases of these elements, in the same method. Most of those were relaxed by a learned potential and then loosely by DFT, which in a few left the potential's cell as it was.", "In our tests the cohesive energies of 22 transition metals missed by 0.4 eV per atom on average, and a compound carries its elements' errors in proportion.", "The states at the Fermi level are averaged over about 0.1 eV.", "A label such as Au1 counts that element's sites, in the structure's order.", "The formation energy is relative to bcc Ba, fcc Ag, fcc Au and black As (not its usual form).", "Our list of phases has no other structure of this formula, so none was compared."], "values": {"formation_energy_eV_per_atom": -0.624, "energy_above_hull_meV_per_atom": 60, "cohesive_energy_eV_per_atom": 3.49, "band_gap_eV": 0.0, "states_at_fermi_level_per_eV_per_atom": 0.41, "unenhanced_sommerfeld_coefficient_mJ_per_K2_per_mol_of_atoms": 0.96, "density_g_per_cm3": 9.09, "volume_Å3_per_atom": 23.27, "magnetic_order": "none", "formation_energy_with_spin_orbit_eV_per_atom": -0.632, "band_gap_with_spin_orbit_eV": 0.0, "states_at_fermi_level_with_spin_orbit_per_eV_per_atom": 0.41, "dimensions_of_bonding": 3, "is_polar": false, "nearest_neighbours_Å": {"Au–As": 2.62, "Ag–As": 2.74, "Ba–As": 3.51}, "neighbours": {"Ba": "8 As (4 at 3.51 and 4 at 3.55 Å), 2 Ag at 3.53 Å and 6 Au (2 at 3.53 and 4 at 3.61 Å) [1 more As at 4.03 Å]", "Ag": "4 As at 2.74 Å, 4 Au at 3.33 Å and 4 Ba at 3.53 Å [AgAs₄ tetrahedron, angles 105 to 119°]", "Au1": "4 As at 2.74 Å, 4 Ag at 3.33 Å and 4 Ba at 3.53 Å [AuAs₄ tetrahedron, angles 105 to 119°]", "Au2": "5 As (1 at 2.62 and 4 at 2.66 Å) [distorted AuAs₅ square pyramid]", "As1 and As2": "4 Au at 2.66 Å and 4 Ba at 3.51 Å", "As3": "3 Au (1 at 2.62 and 2 at 2.74 Å), 2 Ag at 2.74 Å and 4 Ba at 3.55 Å"}, "lowest_mixture_of_other_formulas": [{"formula": "BaAu2As4", "space_group": "Fddd", "share_of_atoms": 0.467, "formation_energy_eV_per_atom": -0.517, "structure_is_by_analogy": true}, {"formula": "BaAuAs", "space_group": "P6_3/mmc", "share_of_atoms": 0.4, "formation_energy_eV_per_atom": -1.085, "structure_is_from": "the Materials Project"}, {"formula": "Ag3Au", "space_group": "Pm-3m", "share_of_atoms": 0.133, "formation_energy_eV_per_atom": -0.059, "structure_is_from": "the Materials Project"}], "energy_above_that_mixture_meV_per_atom": 60}, "structure": {"cell": {"a": 4.711, "c": 10.486}, "sites": [["Ba", "2g", 0, 0.5, 0.2513], ["Ag", "1a", 0, 0, 0], ["Au", "1b", 0.5, 0.5, 0], ["Au", "2g", 0, 0.5, 0.6171], ["As", "1c", 0.5, 0.5, 0.5], ["As", "1d", 0, 0, 0.5], ["As", "2g", 0, 0.5, 0.8665]], "relaxed_in": "r²SCAN", "before_relaxation": {"source": "a calculated one from the Alexandria database", "space_group": "P-4m2", "cell": {"a": 4.729, "c": 10.696}, "sites": [["Ba", "2g", 0, 0.5, 0.252], ["Ag", "1a", 0, 0, 0], ["Au", "1b", 0.5, 0.5, 0], ["Au", "2g", 0, 0.5, 0.6215], ["As", "1c", 0.5, 0.5, 0.5], ["As", "1d", 0, 0, 0.5], ["As", "2g", 0, 0.5, 0.8673]]}}, "notes_on_the_results": {"notes": ["Through its 8 As, Ba shares faces with 4 Ba and 5 Au, edges with 4 Ba, 2 Ag and 2 Au, and corners with 4 Ba, 4 Ag and 8 Au. Through its 4 As, Ag shares edges with 4 Ba and 4 Au, and corners with 8 Ba, 4 Ag (Ag–As–Ag 119°) and 4 Au. Through its 4 As, Au1 shares edges with 4 Ba and 4 Ag, and corners with 8 Ba and 8 Au (Au–As–Au 119 to 121°). Through its 5 As, Au2 shares faces with 5 Ba, edges with 4 Au, and corners with 4 Ba, 2 Ag and 6 Au (Au–As–Au 121 to 125°).", "No lower state came from starting with parallel spins."]}, "run_times": {"relaxation_and_ground_state": ["The learned potential PET-MAD, first guess at the structure, which DFT may not use (10 atoms): 16 s on 4 vCPUs (AMD EPYC).", "r²SCAN single point, 5 runs (10 atoms): from 15 s (144 k-points, light settings) to 33 s (384 k-points) on 4 vCPUs (AMD EPYC), summing to 2.0 min.", "r²SCAN relaxation (10 atoms, 192 k-points, 5 steps): 15 s on 16 vCPUs (AMD EPYC).", "r²SCAN single point with band energies (10 atoms, 196 k-points, bands at 121 k-points): 17 s on 16 vCPUs (AMD EPYC).", "r²SCAN single point with density of states (10 atoms, 72 k-points, 576-point k-mesh for the density of states): 25 s on 4 vCPUs (AMD EPYC).", "r²SCAN+SOC single point with density of states (10 atoms, 72 k-points, 576-point k-mesh for the density of states): 38 s on 16 vCPUs (AMD EPYC).", "Together these used 29 vCPU-minutes."]}}